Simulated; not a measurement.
{"formula": "As", "space_group": "P-3m1", "property": "electric field gradients and quadrupole couplings", "method": {"name": "r²SCAN+rVV10", "program": "dft", "known_error": "In our tests on 74 crystals, 83 quadrupole couplings of various elements lay typically 10% from the measured ones, and within 25% four times in five, though small ones can be far off."}, "notes": ["The gradients are for atoms at rest. Vzz is the tensor's principal value of largest size. A coupling is the size of eQVzz/h, for the isotope's tabulated quadrupole moment Q (Stone, IAEA, INDC(NDS)-0833, 2021)."], "structure": {"cell": {"a": 3.586, "c": 4.535}, "sites": [["As", "2d", "1/3", "2/3", 0.1506]], "relaxed_in": "r²SCAN+rVV10", "starting_structure": "a calculated one from the Alexandria database"}, "values": {"sites": {"As": {"Vzz_1e21_V_per_m2": -9.65, "asymmetry": 0.0, "Vzz_axis": "along c", "isotope": "75As", "quadrupole_coupling_size_MHz": 72.6, "highest_NQR_line_MHz": 36.3}}}, "measured": ["Measured on As (R-3m): NQR frequency 22.72 MHz (for As, for ⁷⁵As, at room temperature, by pulsed nuclear quadrupole resonance, on a powder).", "Measured on As (R-3m): quadrupole coupling 45.444 MHz (for As, for ⁷⁵As, at 298 K, by nuclear quadrupole resonance, on a polycrystal)."], "ground_state": {"method": "r²SCAN+rVV10", "program": "dft", "energy_above_hull_meV_per_atom": 6, "magnetic_order": "none"}, "notes_on_the_results": {"notes": ["By Löwdin's projections, As's p orbital along the axis of Vzz holds 1.19 electrons, and the two across it 0.99 each on average. These counts move charge from anions to cations, so they compare only between sites with like neighbours, and to about 0.03 electron. In our tests such counts followed large changes of a gradient, but not always those of about 10%.", "The remaining notes are on the crystal's structure and ground state.", "The crystal lies 6 meV per atom above another structure of this formula, a measured one (COD 9013006) in space group Cmce."]}, "run_times": {"this_property": ["r²SCAN+rVV10 single point with electric field gradients (2 atoms, 24,025 k-points): 5 s on 16 vCPUs (AMD EPYC).", "r²SCAN+rVV10 single point with electric field gradients (2 atoms, 9,126 k-points): 18 s on 4 vCPUs (Intel Xeon).", "r²SCAN+rVV10 single point (2 atoms, 4,500 k-points): 11 s on 4 vCPUs (Intel Xeon).", "Together these used 3.3 vCPU-minutes."]}}